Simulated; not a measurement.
{"series": "Ti(CH3)*, on the clean faces of conductors", "what_changes": "the face", "about": "These values are gathered from the members' own records, and the series may have further members that aren't given here. A pair of members is compared in the methods that have both. The methods disagree on it if two put it in opposite orders, each by more than any stated margin, and it's otherwise too close to tell if one is within that margin. Signs are counted likewise. A percentage is null where the mean size is within the margin. Agreement between methods doesn't show that they're right.", "quantities": [{"quantity": "the energy of Ti(solid) + CH4(g) → Ti(CH3)* + 0.5 H2(g), in eV", "methods_and_checks": ["Plane-wave PAW DFT. rev-vdW-DF2 made the structures and vibrations, from starts that learned potentials proposed, and r²SCAN+rVV10, optB88-vdW and RPBE are single points on those structures. optB88-vdW is close kin to rev-vdW-DF2, so their agreement shows little, and RPBE has no dispersion, so it binds large fragments too weakly. A star marks what is adsorbed. Each fragment is alone in its cell on a clean face, where a film that grows is crowded and rough. Energies are electronic, with no zero-point energy unless they say so. Against 9 binding energies of H, O and small molecules on Ru, Rh and Ir, derived from measurements, the mean absolute error was 0.33 eV (29% of the mean size) in rev-vdW-DF2, 0.49 (43%) in r²SCAN+rVV10, 0.33 (29%) in optB88-vdW and 0.29 (25%) in RPBE. In rev-vdW-DF2, all of them were too strong. RPBE's error is mostly that of NH₃ and two alkanes, which it binds too weakly or not at all. In rev-vdW-DF2, 7 differences between them of over 0.2 eV (0.61 on average) were 25% off, and 100% had the right sign. So rev-vdW-DF2 missed our pass mark (0.2 eV and 25%, with differences under 50% off and 85% right in sign). Trends between faces are barely tested. No measured case had a halogen, a precursor or a large ligand, or was on Mo or a compound. In all 26 whole reactions that were checked against tabulated enthalpies (of metal halides, carbonyls and RuO₄), all four methods put the way from the gaseous precursor to the film too far uphill, by a mean 1.6 to 1.9 eV a molecule (47% to 57% of the mean size). Their spread doesn't show this error, and how it's shared among the steps is unknown."], "members": [{"member": "Al₃Ti(110)", "rev-vdW-DF2": 0.72, "r²SCAN+rVV10": 0.48, "optB88-vdW": 0.7, "RPBE": 0.97}, {"member": "C49-TiSi₂(021)", "rev-vdW-DF2": -0.37, "r²SCAN+rVV10": -0.54, "optB88-vdW": -0.34, "RPBE": -0.03}, {"member": "C54-TiSi₂(111)", "rev-vdW-DF2": -0.08, "r²SCAN+rVV10": -0.17, "optB88-vdW": -0.12, "RPBE": 0.11}, {"member": "C54-TiSi₂(131)", "rev-vdW-DF2": -0.01, "r²SCAN+rVV10": -0.18, "optB88-vdW": -0.06, "RPBE": 0.35}, {"member": "TiN(100)", "rev-vdW-DF2": 1.81, "r²SCAN+rVV10": 1.74, "optB88-vdW": 1.71, "RPBE": 2.43}, {"member": "TiSi(210)", "rev-vdW-DF2": 0.8, "r²SCAN+rVV10": 0.72, "optB88-vdW": 0.81, "RPBE": 1.19}, {"member": "Ti₅Si₃(0001)", "note": "It has no spin in r²SCAN+rVV10, which would make the slab a stronger magnet. Its energy includes rev-vdW-DF2's change with spin less the clean slab's, of -0.05 eV. It had the program's warning on its electronic state: changed order, unconfirmed state.", "rev-vdW-DF2": -0.2, "r²SCAN+rVV10": -0.23, "optB88-vdW": -0.17, "RPBE": 0.2}, {"member": "γ-TiAl(110)", "note": "It has a moment, but r²SCAN+rVV10 would make the whole slab a magnet. So that method ran without spin, and its energy includes rev-vdW-DF2's change with spin, of -0.01 eV. It has a moment in RPBE that differs from rev-vdW-DF2's by over 2 μB, so that energy may include the slab's own magnetism.", "rev-vdW-DF2": 0.45, "r²SCAN+rVV10": 0.4, "optB88-vdW": 0.44, "RPBE": 0.7}], "agreement": {"margin": 0.05, "all methods but RPBE": {"on_each_member's_sign": {"agree": 7, "disagree": 0, "too_close_to_tell": 1}, "on_each_pair's_order": {"agree": 25, "disagree": 0, "too_close_to_tell": 3}}, "all methods": {"on_each_member's_sign": {"agree": 4, "disagree": 3, "too_close_to_tell": 1}, "on_each_pair's_order": {"agree": 25, "disagree": 1, "too_close_to_tell": 2}}, "r²SCAN+rVV10 against rev-vdW-DF2": {"on_each_member's_sign": {"agree": 7, "disagree": 0, "too_close_to_tell": 1}, "on_each_pair's_order": {"agree": 26, "disagree": 0, "too_close_to_tell": 2}, "mean_difference": -0.113, "mean_absolute_difference_as_percent_of_the_mean_size": 20.3, "mean_absolute_difference_in_changes_between_members_as_percent_of_their_mean_size": 10.3}, "optB88-vdW against rev-vdW-DF2": {"on_each_member's_sign": {"agree": 7, "disagree": 0, "too_close_to_tell": 1}, "on_each_pair's_order": {"agree": 27, "disagree": 0, "too_close_to_tell": 1}, "mean_difference": -0.0188, "mean_absolute_difference_as_percent_of_the_mean_size": 6.5, "mean_absolute_difference_in_changes_between_members_as_percent_of_their_mean_size": 6.4}, "RPBE against rev-vdW-DF2": {"on_each_member's_sign": {"agree": 4, "disagree": 2, "too_close_to_tell": 2}, "on_each_pair's_order": {"agree": 27, "disagree": 1}, "mean_difference": 0.35, "mean_absolute_difference_as_percent_of_the_mean_size": 63.1, "mean_absolute_difference_in_changes_between_members_as_percent_of_their_mean_size": 18.2}}}]}